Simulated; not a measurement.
{"compound": "Sn(C8H21N2Si2)2", "formula": "C16H42N4Si4Sn", "g_per_mol": 521.6, "ligands_with_charges_guessed_from_their_bond_lengths": {"C8H21N2Si2": "CC(=N[Si](C)(C)C)[N-][Si](C)(C)C, bound by 2 N"}, "crystal": "The start is a measured structure (at 203 K, Stephen R. Foley et al., 2000, doi:10.1021/ic991004b; COD 4300161). As it's used here, it's in Pbcn and is made of molecules, with 4 C16H42N4Si4Sn in a primitive cell.", "method": "Plane-wave PAW DFT in VASP 6.6.1, at 520 eV, without spin–orbit coupling. rev-vdW-DF2 relaxed the crystal, with its cell and in its starting symmetry unless a mode at Γ proved clearly unstable, and the free molecule. r²SCAN-D4, r²SCAN+rVV10 and, in all but the dearest crystals, PBE0-D4 are single points on those structures. The compound is taken to stay this crystal and to evaporate whole: melting, other crystal forms, the loss of a ligand and decomposition weren't calculated, so a value doesn't show that it can be sublimed. Each molecule is in a cube that keeps it over 9 Å from its images, with a dipole correction. The crystal's k-mesh is 2×2×1 for its energies, in a primitive cell of 11.0×11.9×19.9 Å, and repeats over at least 10.5 Å for its relaxation. PBE0's exact exchange is cut off at 7 Å in both phases. No larger or smaller molecule was tried in the vapour. Its vibrations weren't calculated, so it has no vapour pressure, and the crystal's stability is untested.", "known_errors": ["In a check against measurements, rev-vdW-DF2 met our marks for enthalpies and temperatures, but missed our mark for changes between like compounds. They're mostly halides, carbonyls, cyclopentadienyls and β-diketonates, with no amide or alkoxide. Some vibrations, single points and gases' shapes were redone after its first scores.", "On 69 measured crystals the enthalpy's mean error was 13% in rev-vdW-DF2, 13% in r²SCAN-D4, 19% in r²SCAN+rVV10 and 11% in PBE0-D4, with biases of +8%, +3%, +17% and +3%. Part of that is the measurements', as two of one compound differ by 13% on average, in the 39 that have several. In rev-vdW-DF2 the change between 92 like pairs was off by 14 kJ/mol (81% of its mean size), with the right sign in 40 of the 53 changes of 10 kJ/mol or more.", "On 29, the kelvins at which a measured pressure is reached were off by 8%, 12%, 8% and 12%, in that order of methods, and the pressures by a mean 1.0, 1.6, 1.0 and 1.7 powers of ten. For the 16 metal-organics, hypothetical packings included, log10 of the calculated pressure over the measured one averaged +1.2, +1.9, +0.1 and +2.4, and 9 M(acac)3's entropies of sublimation were 12 to 20% too high, which r²SCAN+rVV10's high enthalpies offset.", "Hypothetical packings were off by 24% in 25 enthalpies and 15% in 6 temperatures, in rev-vdW-DF2. The worst temperature, ZrBr4's, was off by -44%.", "A second DFT program, our DFT code, repeated 44 early crystals' static energies on the same structures. It differed by a mean 1.5% in r²SCAN+rVV10, but was always lower in rev-vdW-DF2: by 4 to 7% for compounds with carbon, and by up to 18% for halides.", "In small crystals, 680 eV (six tested) or finer grids (five) moved the static energies by 0.6% at most. Another 3 Å on the least vacuum and the mesh's least repeat (eleven) moved them by up to 0.3%, or 2% in SbI3. A larger cell for the vibrations moved six crystals' entropies by up to 1.6%, and their lowest optical modes by up to 7%, but in 39 whose first cell had forces of over 0.04 eV/Å it moved the entropy by up to 6%, and in 17 of those a low mode by 10 to 58%. ", "For a random 30 early molecules of over 35 atoms, a longer search of the gas's shapes, from another seed, gained at most 0.6 kJ/mol (0.3% of the static energy). "], "spin": {"net_unpaired_electrons": "0", "about": "No other spin of the crystal's own molecule was calculated."}, "sublimation": [{"change": "Sn(C8H21N2Si2)2, crystal → Sn(C8H21N2Si2)2, gas", "static_energy_kJ_per_mol": {"rev-vdW-DF2": 142.2, "r²SCAN-D4": 122.2, "r²SCAN+rVV10": 138.5, "PBE0-D4": 124.4, "range": "20.0 kJ/mol, 15% of their mean size"}, "enthalpy_at_298_K_kJ_per_mol_guessed_as_2RT_less": {"rev-vdW-DF2": 137.2, "r²SCAN-D4": 117.2, "r²SCAN+rVV10": 133.6, "PBE0-D4": 119.4, "range": "20.0 kJ/mol, 16% of their mean size"}}], "parts_of_the_first_static_energy_kJ_per_mol": {"parting_the_rigid_molecules_in_rev-vdW-DF2": 159.0, "their_relaxing_in_the_gas_in_rev-vdW-DF2": -16.8, "the_D4_term_of_r²SCAN-D4": 92.4, "the_D4_term_of_PBE0-D4": 145.4}, "in_rev-vdW-DF2": {"mean_bonds_Å": {"measured": {"Sn–N": 2.311}, "relaxed_crystal": {"Sn–N": 2.342}, "gas": {"Sn–N": 2.341}}, "crystal": {"density_g_per_cm3": 1.326, "short_contacts_between_molecules_Å": {"H···H": 2.21, "C···H": 2.92, "C···C": 3.75, "Sn···C": 4.19}, "space_group": "Pbcn", "hall_symbol": "-P 2n 2ab", "cell_Å_and_degrees": [11.007, 11.901, 19.943, 90.0, 90.0, 90.0], "fractional_sites": "Sn 0.5000 0.2748 0.2500; Si 0.6849 0.0546 0.1647; Si 0.7000 0.2780 0.4104; N 0.6457 0.1462 0.2302; N 0.6465 0.2204 0.3354; C 0.7028 0.1593 0.2895; C 0.8282 0.1106 0.3010; C 0.5824 0.0853 0.0923; C 0.8463 0.0720 0.1350; C 0.6622 0.9043 0.1919; C 0.5800 0.3793 0.4387; C 0.7213 0.1699 0.4786; C 0.8472 0.3563 0.3976; H 0.8514 0.1094 0.3545; H 0.8961 0.1626 0.2745; H 0.8363 0.0244 0.2814; H 0.5963 0.1711 0.0729; H 0.4864 0.0770 0.1065; H 0.6018 0.0257 0.0513; H 0.8674 0.1601 0.1223; H 0.8587 0.0211 0.0893; H 0.9137 0.0427 0.1719; H 0.5662 0.8890 0.2048; H 0.7181 0.8816 0.2358; H 0.6871 0.8467 0.1508; H 0.4929 0.3364 0.4482; H 0.5635 0.4448 0.4008; H 0.6070 0.4212 0.4857; H 0.6344 0.1283 0.4900; H 0.7529 0.2118 0.5249; H 0.7883 0.1045 0.4657; H 0.8395 0.4184 0.3567; H 0.9233 0.2997 0.3853; H 0.8722 0.4022 0.4436"}, "gas": {"Sn(C8H21N2Si2)2": {"search": "The learned potential OrbMol-v2 relaxed 32 shaken starts, with any groups turned, and no other isomer tried. DFT relaxed the shape that it has in the crystal's start, and the potential's lowest. They ended within 0.3 kJ/mol.", "ligand_atoms_at_bonding_distance": "Sn has 4 N", "dipole_D": 1.55, "structure_Å": "Sn -0.626 0.233 0.970; Si -0.411 -2.711 -1.199; Si -2.859 2.314 -1.414; Si 1.799 2.193 -0.952; Si 1.995 -1.992 2.754; N -0.901 -1.064 -0.867; N -1.719 1.052 -1.024; N 1.375 0.888 0.133; N 1.423 -0.942 1.483; C -1.536 -0.132 -1.593; C 2.090 -0.075 0.733; C -1.992 -0.423 -3.010; C 3.590 -0.173 0.533; C -0.778 -3.690 0.359; C -1.358 -3.561 -2.593; C 1.420 -2.755 -1.624; C -3.123 3.305 0.160; C -2.236 3.444 -2.788; C -4.538 1.611 -1.913; C 0.801 3.681 -0.395; C 3.611 2.721 -0.898; C 1.384 1.710 -2.721; C 0.522 -2.336 3.869; C 2.689 -3.613 2.087; C 3.310 -1.153 3.817; H -2.316 0.493 -3.518; H -2.824 -1.143 -3.016; H -1.168 -0.864 -3.589; H 3.984 -1.114 0.934; H 4.110 0.664 1.024; H 3.832 -0.128 -0.539; H -1.866 -3.758 0.521; H -0.333 -3.217 1.244; H -0.383 -4.717 0.288; H -2.449 -3.494 -2.459; H -1.091 -4.632 -2.572; H -1.110 -3.182 -3.596; H 2.025 -2.380 -0.786; H 1.630 -2.128 -2.507; H 1.750 -3.782 -1.853; H -2.196 3.754 0.549; H -3.539 2.664 0.954; H -3.839 4.124 -0.020; H -1.277 3.914 -2.523; H -2.964 4.250 -2.980; H -2.089 2.900 -3.735; H -4.887 0.874 -1.171; H -4.528 1.119 -2.898; H -5.287 2.419 -1.956; H 1.146 4.026 0.593; H -0.267 3.440 -0.314; H 0.908 4.522 -1.100; H 3.954 2.933 0.127; H 3.702 3.659 -1.472; H 4.301 1.994 -1.348; H 0.308 1.510 -2.829; H 1.934 0.801 -3.015; H 1.657 2.512 -3.426; H -0.315 -2.818 3.343; H 0.143 -1.398 4.308; H 0.819 -2.999 4.699; H 1.940 -4.161 1.495; H 3.568 -3.451 1.444; H 3.004 -4.265 2.919; H 2.967 -0.159 4.146; H 4.271 -1.023 3.297; H 3.503 -1.754 4.721"}}}, "run_times": ["r²SCAN single point on a molecule, to choose its spin, in VASP (67 atoms): 61 s on 32 vCPUs (Intel Xeon).", "rev-vdW-DF2 relaxation of a crystal and its cell in VASP (268 atoms): 786 s on 32 vCPUs (AMD EPYC).", "single points on a crystal, up to r²SCAN+rVV10, in VASP (268 atoms): 1,013 s on 32 vCPUs (AMD EPYC).", "single points on a crystal, up to PBE0, in VASP (268 atoms): 5,307 s on 32 vCPUs (Intel Xeon).", "rev-vdW-DF2 single point on a molecule in its crystal's shape, in VASP (67 atoms): 107 s on 32 vCPUs (AMD EPYC).", "a search of a molecule's shapes, with the learned potential OrbMol-v2 (67 atoms): 150 s on 8 vCPUs (Intel Xeon).", "rev-vdW-DF2 relaxation of a molecule in VASP, 2 runs (67 atoms): 695 to 1,622 s each on 32 vCPUs (AMD EPYC, Intel Xeon).", "single points on a molecule, up to r²SCAN+rVV10, in VASP (67 atoms): 668 s on 32 vCPUs (AMD EPYC).", "single points on a molecule, up to PBE0, in VASP (67 atoms): 739 s on 32 vCPUs (Intel Xeon)."]}